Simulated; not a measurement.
{"formula": "GaN", "space_group": "P6_3mc", "property": "the phonon spectrum, its stability, and the vibrational entropy and zero-point energy", "method": {"name": "harmonic phonons, starting from the crystal as relaxed in r²SCAN", "program": "dft", "settings": {"functional": "r2SCAN"}, "run_in": "r²SCAN", "as_run": ["Harmonic phonons with r²SCAN, by frozen waves at 8 distinct wavevectors, interpolated by phonopy from a superlattice that is at least 10 Å across. The LO–TO splitting is from Born charges and ε∞ found by perturbation theory with r²SCAN."], "by_quantity": ["standard entropy: r²SCAN, harmonic, at 298 K", "heat capacity: r²SCAN, harmonic, at constant volume, at 298 K", "highest phonon at Γ without LO–TO splitting: r²SCAN, harmonic"], "in_general": "Force constants come from frozen waves, after relaxing the crystal again if the functional is another, and the LO–TO splitting from Born charges. Anharmonicity is left out, so a structure that heat keeps stable can have imaginary modes. Soft modes depend strongly on the cell, and therefore on the functional. Nine in ten simple crystals' entropies lie within 6% of measured ones (76 tests; CRC Handbook; Robie and Hemingway, 1995). The DFT code gives the forces and Born charges. Our own scripts find the force constants and frequencies at the calculated wavevectors. phonopy interpolates between them, and the scripts sum over its modes."}, "notes": ["Harmonic phonons with r²SCAN, by frozen waves at 8 distinct wavevectors, interpolated by phonopy from a superlattice that is at least 10 Å across. The LO–TO splitting is from Born charges and ε∞ found by perturbation theory with r²SCAN.", "Dispersion: every mode's frequency in cm⁻¹ along three lines from Γ, in the reciprocal axes of the conventional cell, up to the wave that doubles the primitive cell. A point with * is interpolated. At ζ = 0 the modes have the field of a long wave along that line."], "structure": {"cell": {"a": 3.183, "c": 5.183}, "sites": [["Ga", "2b", "1/3", "2/3", 0], ["N", "2b", "1/3", "2/3", 0.3769]], "relaxed_in": "r²SCAN", "starting_structure": "a calculated one from the Materials Project"}, "values": {"has_no_imaginary_phonon_by_r²SCAN": true, "lowest_optical_phonon_at_Γ_(negative_if_imaginary)_by_r²SCAN_in_cm⁻¹": 143, "highest_phonon_at_Γ_without_the_LO_shift_by_r²SCAN_in_cm⁻¹": 696, "lowest_phonon_among_the_waves_that_double_the_cell_(negative_if_imaginary)_by_r²SCAN_in_cm⁻¹": 108, "most_imaginary_phonon_(negative_or_0_if_there_is_none)_by_r²SCAN_in_cm⁻¹": 0, "top_of_the_phonon_spectrum_by_r²SCAN_in_cm⁻¹": 739, "mean_phonon_frequency_by_r²SCAN_in_cm⁻¹": 421, "ratio_of_the_lowest_phonon_gap's_upper_edge_to_its_lower_(1_if_there_is_no_gap)_by_r²SCAN": 1.55, "zero-point_energy_by_r²SCAN_in_meV_per_atom": 78.4, "vibrational_entropy_at_298_K_by_r²SCAN_in_J/(K·mol_of_atoms)": 15.9, "harmonic_heat_capacity_at_298_K_by_r²SCAN_in_J/(K·mol_of_atoms)": 17.5}, "notes_on_the_results": {"notes": ["Stability: no mode is imaginary at the wavevectors that were calculated, and the interpolation finds none between them, though it can miss a weak instability to a uniform strain.", "At Γ the optical modes are at 143 (×2), 335, 530, 554 (×2), 564 (×2) and 696 cm⁻¹. That is without the field of a longitudinal wave, with which the highest is 739 cm⁻¹. No mode elsewhere is higher.", "On the zone's boundary, where a wave doubles the cell, the lowest mode at each point is 108 cm⁻¹ at A, 139 cm⁻¹ at M and 171 cm⁻¹ at L. The softest has 86% of its kinetic energy on Ga and 14% on N, and moves the atoms mostly perpendicular to c. Ga moves furthest.", "Branches, with each element's share of their kinetic energy: 6 from 0 to 342 cm⁻¹ (93% Ga); 6 from 530 to 739 cm⁻¹ (93% N). The gap between them is 188 cm⁻¹ wide, and the frequency of its upper edge is 1.55 times that of its lower edge.", "The mean frequency is 421 cm⁻¹. By element it is 243 for Ga and 600 for N. At 298 K the root-mean-square displacement along one axis, averaged over all directions, is 0.058 Å for Ga and 0.061 Å for N.", "The zero-point energy is 78.4 meV per atom, and the vibrational free energy, with it, is 57 meV per atom at 298 K, −16 at 600 K and −168 at 1000 K. At 298 K the entropy is 15.9 and the heat capacity at constant volume 17.5 J/(K·mol of atoms), which is 70% of 3R. These leave out anharmonicity and thermal expansion.", "Along (ζ, 0, 0), ζ = 0: 0 (×3), 143 (×2), 335, 530, 554, 564 (×2), 696, 739; ζ = 1/8*: 59, 68, 112, 155, 177, 324, 535, 561, 574, 588, 692, 735; ζ = 1/4*: 114, 115, 177, 208, 234, 303, 550, 573, 593, 630, 682, 723; ζ = 3/8*: 134, 162, 192, 248, 277, 309, 572, 575, 605, 647, 676, 707; ζ = 1/2: 139, 185, 196, 237, 308, 317, 573, 586, 608, 642, 678, 698.", "Along (ζ, ζ, 0), ζ = 0: as above; ζ = 1/6: 131, 140, 195, 224, 239, 298, 557, 584, 602, 637, 678, 717; ζ = 1/4*: 180, 188, 230, 236, 276, 299, 585, 609, 629, 636, 670, 698; ζ = 1/3: 212 (×2), 218, 257, 284 (×2), 611 (×2), 645, 650 (×2), 687; ζ = 1/2: 139, 185, 196, 237, 308, 317, 573, 586, 608, 642, 678, 698.", "Along (0, 0, ζ), ζ = 0: 0 (×3), 143 (×2), 335, 554 (×2), 564 (×2), 696, 733; ζ = 1/8*: 32 (×2), 65, 141 (×2), 329, 554 (×2), 563 (×2), 698, 732; ζ = 1/4*: 61 (×2), 128, 135 (×2), 310, 555 (×2), 562 (×2), 702, 728; ζ = 3/8*: 87 (×2), 124 (×2), 186, 278, 556 (×2), 560 (×2), 709, 723; ζ = 1/2: 108 (×4), 237 (×2), 558 (×4), 716 (×2)."]}, "run_times": {"this_calculation": ["r²SCAN single point, 15 runs: from 3 s (4 atoms, 648 k-points) to 36 s (8 atoms, 324 k-points) on 4 vCPUs (Intel Xeon), summing to 5.8 min.", "r²SCAN single point, 9 runs: from 9 s (12 atoms, 6×6×6 k-mesh) to 50 s (24 atoms, 108 k-points) on 16 vCPUs (Intel Xeon), summing to 4.1 min.", "r²SCAN DFPT permittivity and Born charges with their ground state (4 atoms, 486 k-points, 600-point k-mesh for the field's response in a reduced basis): 54 s on 4 vCPUs (Intel Xeon).", "phonopy, phonon spectrum and thermal properties from given force constants (4 atoms): 2 s on 4 vCPUs (AMD EPYC).", "phonopy, phonon dispersion from given force constants (4 atoms): 1 s on 4 vCPUs (AMD EPYC).", "Together these used 92 vCPU-minutes."]}}